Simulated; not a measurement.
{"material": "amorphous Ta₀.₆Nb₀.₄O₂.₅ on 4H-SiC", "family": "amorphous insulators on GaN and silicon carbide", "design": {"channel": "4H-SiC", "host": "Ta", "guest": "Nb", "share": 0.4, "nitrogen": 0}, "what": "one cell of amorphous Ta₀.₆Nb₀.₄O₂.₅", "formula": "Nb11Ta17O70", "method": "Quenched from the melt with the learned potential PET-MAD, which also gave the vibrations, and relaxed with its cell in r²SCAN (our DFT code). The gap with vibrations is from one snapshot, so its difference from the gap at rest is noisy. A gap is at Γ. It passes over one filled level for every 20 anions, and up to as many empty ones that are spread over fewer than ten atoms. The optical permittivity is from r²SCAN in VASP.", "check_against_measurements": {"summary": "Barriers for holes were compared with 18 photoemission values from three groups, mostly of simple oxides on GaN. A change of insulator within one group's values was 0.63 eV off, against 1.03 eV for predicting no change, but among the metal oxides alone it was hardly better than predicting no change. Barriers for electrons failed the same check (1.6 eV off, no better than no change), and oxynitrides, the interface's own dipole and the other properties are unchecked.", "properties": {"barrier for holes": {"bar": "missed, with an error in a change of 0.63 eV, where 0.5 was allowed and predicting no change gives 1.03", "least_change_taken_as_resolved": "0.65 eV"}}, "failed": {"barrier for electrons": "an error in a change of 1.63 eV, against a bar of 0.50 and 1.60 for predicting no change"}}, "known_limit": "Against 12 measured cases on GaN and SiC, ten of this method's conduction edges were within about 0.8 eV, as often high as low. MgO's was about 3 eV too low, and that of an oxide of Al and Ti 1.5 eV too high. So a change in the barrier for electrons between insulators was no better than predicting none.", "caveats": ["By our own rule, a cell is partly crystallised if its cations' strongest Bragg peak is over half a perfect crystal's. Glassy ones have 0.15 to 0.4 of it, and some lie between.", "The hybrid's gaps of these glasses can miss those of real films by about 2 eV either way. Silica's is 9.9 eV against a measured 8.9 (Afanas'ev and Stesmans, 2000), and MgO's barriers on GaN are 2.3 eV for holes and 0.1 for electrons, against a measured 1.2 and 2.8 (Supardan and colleagues, 2019)."], "quench_ps": 13.8, "partly_crystallised": false, "density_g_cm3": 5.763, "optical_permittivity_zz": 4.146, "gap_ev": {"r2scan": 3.66, "hse06": 4.717, "dielectric_dependent_pbe0": 5.401, "dielectric_dependent_pbe0_with_vibrations": 5.12}, "cations": {"Nb": {"anions_around": 5.545, "median_bond_angstrom": 1.94}, "Ta": {"anions_around": 5.353, "median_bond_angstrom": 1.932}}, "largest_force_left_ev_angstrom": 0.054, "structure_from_learned_potential": {"lattice_angstrom": [[11.6, 0.0, 0.0], [0.0, 11.6, 0.0], [0.0, 0.0, 11.6]], "sites_fractional": [["O", 0.8076, 0.6022, 0.5817], ["O", 0.4355, 0.2664, 0.103], ["O", 0.1975, 0.9654, 0.1975], ["O", 0.7632, 0.8817, 0.0017], ["Nb", 0.7983, 0.4149, 0.6307], ["O", 0.9598, 0.8311, 0.0976], ["O", 0.0267, 0.1517, 0.4991], ["Nb", 0.9253, 0.1865, 0.7976], ["Ta", 0.9375, 0.028, 0.4356], ["O", 0.3033, 0.9667, 0.9014], ["O", 0.0359, 0.7877, 0.8543], ["Nb", 0.3046, 0.2078, 0.1927], ["O", 0.9462, 0.6309, 0.4013], ["O", 0.5904, 0.9029, 0.8119], ["O", 0.8125, 0.2897, 0.0888], ["Nb", 0.8166, 0.7261, 0.0642], ["O", 0.4024, 0.4546, 0.4464], ["O", 0.9641, 0.917, 0.5458], ["Ta", 0.5655, 0.4569, 0.8545], ["O", 0.5519, 0.4608, 0.2231], ["O", 0.9602, 0.4544, 0.6136], ["O", 0.1867, 0.3329, 0.4835], ["Ta", 0.0331, 0.9647, 0.1345], ["O", 0.514, 0.3205, 0.7859], ["Ta", 0.7295, 0.963, 0.8738], ["Ta", 0.2514, 0.6728, 0.1627], ["O", 0.3003, 0.7442, 0.8155], ["O", 0.6271, 0.5811, 0.4046], ["Nb", 0.6548, 0.9416, 0.335], ["O", 0.4043, 0.8635, 0.6412], ["O", 0.3418, 0.6116, 0.6154], ["O", 0.2876, 0.5233, 0.1174], ["O", 0.9134, 0.1939, 0.3225], ["Nb", 0.2882, 0.4589, 0.5412], ["Ta", 0.0002, 0.6, 0.5477], ["Ta", 0.9685, 0.5444, 0.2542], ["O", 0.2307, 0.175, 0.7541], ["O", 0.5698, 0.7096, 0.6162], ["Ta", 0.8025, 0.1789, 0.2065], ["O", 0.2234, 0.1862, 0.0506], ["O", 0.7146, 0.3869, 0.4977], ["O", 0.9208, 0.078, 0.1223], ["Ta", 0.0741, 0.2683, 0.3921], ["Ta", 0.3218, 0.9328, 0.2974], ["Ta", 0.208, 0.1129, 0.908], ["O", 0.8554, 0.6059, 0.9702], ["O", 0.383, 0.0898, 0.2656], ["O", 0.0598, 0.1868, 0.8893], ["O", 0.3139, 0.3549, 0.2517], ["O", 0.8373, 0.8937, 0.7713], ["O", 0.3843, 0.1676, 0.5682], ["O", 0.5039, 0.6, 0.8028], ["O", 0.483, 0.8896, 0.0151], ["O", 0.5462, 0.9911, 0.4634], ["O", 0.4587, 0.4601, 0.9796], ["Ta", 0.1857, 0.8365, 0.8858], ["Nb", 0.4241, 0.4247, 0.1347], ["O", 0.3275, 0.3739, 0.6759], ["O", 0.684, 0.2679, 0.2895], ["Ta", 0.3833, 0.2258, 0.7252], ["O", 0.4726, 0.0655, 0.7218], ["O", 0.1092, 0.9818, 0.9808], ["O", 0.8391, 0.2652, 0.6735], ["O", 0.8544, 0.6597, 0.2005], ["O", 0.0109, 0.729, 0.642], ["O", 0.3858, 0.1598, 0.8925], ["O", 0.7779, 0.0269, 0.4192], ["O", 0.3023, 0.9664, 0.4536], ["O", 0.2086, 0.7619, 0.0378], ["O", 1.0, 0.9623, 0.3053], ["O", 0.1545, 0.1932, 0.2794], ["O", 0.9652, 0.4664, 0.1086], ["O", 0.0152, 0.4119, 0.3414], ["O", 0.7136, 0.8188, 0.4385], ["O", 0.6517, 0.6926, 0.0512], ["O", 0.6821, 0.8289, 0.2199], ["Nb", 0.477, 0.0097, 0.8871], ["Ta", 0.8472, 0.4268, 0.9978], ["O", 0.9684, 0.0622, 0.7146], ["O", 0.2829, 0.7724, 0.2921], ["O", 0.1507, 0.5626, 0.5129], ["O", 0.1461, 0.9322, 0.7461], ["Ta", 0.4246, 0.0054, 0.5632], ["O", 0.9076, 0.3604, 0.8713], ["Ta", 0.4224, 0.7069, 0.7044], ["Nb", 0.5432, 0.7912, 0.1239], ["O", 0.4853, 0.891, 0.2654], ["Nb", 0.6709, 0.4232, 0.3361], ["O", 0.4279, 0.6875, 0.1501], ["O", 0.8032, 0.4672, 0.2769], ["O", 0.8116, 0.1103, 0.8775], ["O", 0.6067, 0.075, 0.9453], ["Nb", 0.9944, 0.8828, 0.7109], ["O", 0.6956, 0.4662, 0.7393], ["O", 0.6867, 0.4438, 0.9645], ["O", 0.6955, 0.053, 0.2181], ["Ta", 0.6845, 0.6803, 0.5115], ["O", 0.1065, 0.6267, 0.2246]]}, "structure_after_r2scan": {"lattice_angstrom": [[11.016, -0.002, 0.004], [-0.002, 11.571, -0.476], [0.004, -0.476, 11.816]], "sites_fractional": [["O", 0.8209, 0.5911, 0.5712], ["O", 0.4325, 0.2448, 0.1084], ["O", 0.2164, 0.0065, 0.1849], ["O", 0.801, 0.8662, 0.9623], ["Nb", 0.8005, 0.4207, 0.6244], ["O", 0.9615, 0.8357, 0.1221], ["O", 0.0364, 0.1709, 0.4899], ["Nb", 0.9107, 0.1721, 0.7656], ["Ta", 0.972, 0.0186, 0.4682], ["O", 0.3022, 0.9634, 0.9028], ["O", 0.0284, 0.7796, 0.8361], ["Nb", 0.2923, 0.1955, 0.1898], ["O", 0.9542, 0.6566, 0.4067], ["O", 0.5686, 0.8792, 0.8185], ["O", 0.7877, 0.2826, 0.0838], ["Nb", 0.8252, 0.726, 0.0614], ["O", 0.4549, 0.4186, 0.4404], ["O", 0.0263, 0.8829, 0.5296], ["Ta", 0.567, 0.4606, 0.8587], ["O", 0.5301, 0.4735, 0.2208], ["O", 0.9758, 0.4435, 0.5997], ["O", 0.2116, 0.3331, 0.4601], ["Ta", 0.0343, 0.9779, 0.1494], ["O", 0.5277, 0.3167, 0.7792], ["Ta", 0.7289, 0.9353, 0.8488], ["Ta", 0.2326, 0.6764, 0.1566], ["O", 0.3001, 0.7461, 0.8098], ["O", 0.6003, 0.6008, 0.4261], ["Nb", 0.6702, 0.9438, 0.3506], ["O", 0.4018, 0.8516, 0.6353], ["O", 0.3875, 0.597, 0.6134], ["O", 0.2848, 0.5256, 0.1157], ["O", 0.892, 0.2481, 0.3256], ["Nb", 0.3229, 0.4445, 0.5318], ["Ta", 0.0227, 0.5807, 0.5276], ["Ta", 0.938, 0.5534, 0.2675], ["O", 0.2211, 0.1958, 0.7719], ["O", 0.6042, 0.7263, 0.6432], ["Ta", 0.7868, 0.1969, 0.2148], ["O", 0.2056, 0.1824, 0.0407], ["O", 0.6954, 0.3888, 0.5052], ["O", 0.9106, 0.0843, 0.1416], ["Ta", 0.0643, 0.2874, 0.3883], ["Ta", 0.3213, 0.953, 0.3041], ["Ta", 0.1943, 0.1023, 0.9006], ["O", 0.876, 0.5949, 0.9812], ["O", 0.3772, 0.115, 0.2965], ["O", 0.0281, 0.1382, 0.873], ["O", 0.2901, 0.3548, 0.2335], ["O", 0.8323, 0.8721, 0.7264], ["O", 0.3772, 0.1563, 0.5813], ["O", 0.5089, 0.6055, 0.8195], ["O", 0.4768, 0.9171, 0.0368], ["O", 0.5583, 0.9863, 0.4802], ["O", 0.4468, 0.4347, 0.9704], ["Ta", 0.1754, 0.8305, 0.8932], ["Nb", 0.412, 0.4116, 0.1266], ["O", 0.3368, 0.3709, 0.6661], ["O", 0.6487, 0.2856, 0.2828], ["Ta", 0.3851, 0.2245, 0.7318], ["O", 0.476, 0.0608, 0.7298], ["O", 0.1003, 0.9696, 0.9919], ["O", 0.8414, 0.2684, 0.658], ["O", 0.8329, 0.6606, 0.1993], ["O", 0.0353, 0.7073, 0.6351], ["O", 0.3904, 0.1606, 0.8963], ["O", 0.8086, 0.0203, 0.4369], ["O", 0.2969, 0.9668, 0.4609], ["O", 0.1901, 0.7464, 0.0266], ["O", 0.0293, 0.9813, 0.3195], ["O", 0.1236, 0.2082, 0.2614], ["O", 0.9514, 0.4478, 0.1307], ["O", 0.015, 0.4467, 0.3735], ["O", 0.7294, 0.8165, 0.4372], ["O", 0.6518, 0.7125, 0.0365], ["O", 0.6905, 0.8435, 0.2173], ["Nb", 0.4767, 0.0165, 0.8991], ["Ta", 0.8468, 0.411, 0.0043], ["O", 0.959, 0.0517, 0.6553], ["O", 0.2534, 0.8018, 0.273], ["O", 0.189, 0.5549, 0.5065], ["O", 0.1373, 0.945, 0.7642], ["Ta", 0.4254, 0.9939, 0.5737], ["O", 0.9055, 0.3326, 0.8767], ["Ta", 0.4409, 0.7102, 0.7135], ["Nb", 0.5396, 0.8079, 0.1246], ["O", 0.4849, 0.9016, 0.2774], ["Nb", 0.6262, 0.4316, 0.3571], ["O", 0.4185, 0.706, 0.1444], ["O", 0.7774, 0.4851, 0.3118], ["O", 0.7831, 0.0893, 0.8117], ["O", 0.6293, 0.0557, 0.9483], ["Nb", 0.0036, 0.867, 0.6909], ["O", 0.7093, 0.472, 0.7489], ["O", 0.6849, 0.4555, 0.9739], ["O", 0.6914, 0.0674, 0.2575], ["Ta", 0.6995, 0.6886, 0.5184], ["O", 0.0862, 0.6269, 0.2156]]}, "run_times": ["r²SCAN and HSE06 on the channel's crystal in our DFT code (8 atoms): 8 s on 16 vCPUs (Intel Xeon).", "melt, quench and vibrations of the glass with PET-MAD, 6 runs (98 atoms): 1,461 to 2,230 s each on 4 vCPUs (AMD EPYC).", "r²SCAN relaxation of the glass in our DFT code, 6 runs (98 atoms): 199 to 407 s each on 16 vCPUs (AMD EPYC).", "levels of the glass in our DFT code, once with HSE06 and twice with dielectric-dependent PBE0, 6 runs (98 atoms): 219 to 662 s each on 16 vCPUs (AMD EPYC, Intel Xeon).", "melt and quench of the insulator on the channel with PET-MAD, 10 runs (271 atoms): 981 to 1,884 s each on 16 vCPUs (AMD EPYC, Intel Xeon).", "r²SCAN relaxation of the stack in our DFT code, 10 runs (367 atoms): 191 to 363 s each on 16 vCPUs (AMD EPYC)."]}